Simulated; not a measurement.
{"formula": "WMoCo", "space_group": "Fddd", "property": "Bader charges", "method": {"name": "r²SCAN, with Bader's analysis of the density", "program": "our DFT code", "known_error": "In our tests on over 100 crystals, our DFT code's and VASP's mean charges of an element differed by 0.01 e in the median, and by about 0.3 e at most, in perchlorates, where our DFT code's match a calculation with all the electrons."}, "notes": ["A Bader charge is not an oxidation state: in a salt it's usually smaller, and in an alloy it also counts how the atoms share the space.", "Our own script averages the atoms' charges, and gives any maximum of the density on a bond between two like atoms of a non-metal or metalloid to those atoms.", "Electrons between the atoms, as in an electride, count as an atom's unless the density has a maximum there.", "The values leave out spin–orbit coupling.", "The remaining notes are on the crystal's structure and ground state.", "r²SCAN puts the magnetic metals Cr, Fe and Co too low in energy beside many of their compounds, so one that has been made can seem unstable, most of all where that element is among its competing phases."], "structure": {"origin_choice": 2, "cell": {"a": 4.852, "b": 8.286, "c": 16.6}, "sites": [["W", "16f", 0.125, 0.2965, 0.125], ["Mo", "16g", 0.125, 0.125, 0.5468], ["Co", "16g", 0.125, 0.125, 0.0014]], "relaxed_in": "r²SCAN", "starting_structure": "a calculated one from the Alexandria database"}, "values": {"mean_charges_e": {"W": 0.34, "Mo": 0.46, "Co": -0.8}, "mean_basin_volumes_Å3": {"W": 15.6, "Mo": 14.4, "Co": 11.7}}, "ground_state": {"method": "r²SCAN", "program": "our DFT code", "energy_above_hull_meV_per_atom": 119, "magnetic_order": "none"}, "run_times": {"this_property": ["Our DFT code, r²SCAN single point with Bader charges (12 atoms, 480 k-points): 2.0 min on 4 vCPUs (Intel Xeon)."]}}